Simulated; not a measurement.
{"formula": "Mn13Si2", "space_group": "P-1", "property": "orbital make-up of the electronic states", "method": {"name": "r²SCAN, with Löwdin's projections of the states", "program": "our DFT code", "known_error": "In our tests on 61 crystals, our DFT code and VASP agreed within 0.05 eV on a centre and 1 point on a share nine times in ten, but another choice of orbitals often changes a share by 10 to 60% of itself, and typically moves a centre by 0.1 eV, or by 0.3 for an early metal's d and 0.7 for a metal's p."}, "notes": ["Our DFT code projects the states on free atoms' orbitals, made orthogonal by Löwdin's method, and our own script averages over energy, so counts and shares are approximate.", "A shell's centre is the mean energy of the middle 80% of its filled states, over all its element's atoms, and its marks are the means around their 10% and 90% points. Its count includes its share of the bonds, so a formally empty shell has one too.", "Energies are from the Fermi level, and states are counted down to −12 eV, or −17 for Si 3p. A shell may have gaps between its marks, so its centre is a mean and needn't be a level. Weight in a distant band can pull a mark far out, and the centre too.", "Densities of states are of both spins, and are converged to about 5%, except beside narrow peaks and in dips. Those at the Fermi level are averaged over about 0.1 eV, so beside a steep edge they take in its tail.", "The rest of the states lies in shells that aren't named, such as most elements' outer s, or in no orbital, as between the atoms. Most metals' empty p shells aren't projected on, so their neighbours' counts and shares take in part of that weight.", "The remaining notes are on the crystal's structure and ground state.", "r²SCAN can give a metal moments that are too large, or that the real one lacks, and can choose the wrong order.", "r²SCAN's large moments on Mn made several metals' volumes over 5% too large in our tests."], "caution": "The crystal's structure or ground state is in some doubt; see the notes after the results.", "structure": {"cell": {"a": 4.562, "b": 6.988, "c": 7.214, "alpha": 105.25, "beta": 103.03, "gamma": 109.23}, "sites": [["Mn", "1a", 0, 0, 0], ["Mn", "2i", 0.0193, 0.5325, 0.3354], ["Mn", "2i", 0.2032, 0.4082, 0.0017], ["Mn", "2i", 0.2303, 0.9345, 0.3333], ["Mn", "2i", 0.3675, 0.2626, 0.6678], ["Mn", "2i", 0.4008, 0.8067, -0.0024], ["Mn", "2i", 0.4143, 0.3229, 0.3336], ["Si", "2i", 0.1812, 0.8698, 0.666]], "relaxed_in": "r²SCAN", "starting_structure": "a calculated one from the Alexandria database"}, "values": {"filled_shells": {"Mn 3d": {"electrons_per_atom": 5.7, "centre_eV": -3.02, "lower_mark_eV": -4.7, "upper_mark_eV": -0.9}, "Si 3p": {"electrons_per_atom": 3.5, "centre_eV": -4.22, "lower_mark_eV": -6.5, "upper_mark_eV": -1.2}}, "states_at_the_fermi_level_per_eV_per_atom": 0.64, "mean_states_per_eV_per_atom_in_ranges_from_the_fermi_level": {"−1.5 to 0 eV": 0.7, "−0.3 to 0 eV": 0.65, "0 to 0.3 eV": 0.8, "0 to 1.5 eV": 1.01}, "shares_at_the_fermi_level_percent": {"Mn 3d": 81, "Si 3p": 3, "the rest": 16}, "states_at_the_fermi_level_per_eV_per_atom_of_its_element": {"Mn 3d": 0.6, "Si 3p": 0.16}}, "ground_state": {"method": "r²SCAN", "program": "our DFT code", "energy_above_hull_meV_per_atom": 80, "magnetic_order": "antiferromagnetic", "kind_of_order_is_decided_in_this_method": false}, "notes_on_the_results": {"notes": ["Within 1.5 eV of the Fermi level the density of states, per eV and atom and averaged over about 0.1 eV, is highest (1.27) at the upper end of that range. Within 1.5 eV of the Fermi level it is lowest (0.56) at the lower end of that range.", "The remaining notes are on the crystal's structure and ground state.", "The crystal's relaxation moved far from the starting structure.", "The magnetic order is undecided, since the lowest states are too close to rank with confidence."]}, "run_times": {"this_property": ["Our DFT code, r²SCAN single point with density of states (30 atoms, 120 k-points, 900-point k-mesh for the density of states, spin-polarised): 8.4 min on 16 vCPUs (AMD EPYC)."]}}